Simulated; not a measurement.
{"formula": "RbNF6", "space_group": "R-3", "property": "lattice thermal conductivity", "of": {"temperature_K": 300}, "method": {"name": "the phonons' Boltzmann equation with three-phonon, four-phonon and isotope scattering, and wave-like tunnelling between branches, on forces from r²SCAN", "program": "The DFT code, phono3py 4.13 and FourPhonon 1.3, with our own scripts for the force constants", "known_error": "In our tests near 300 K, some in PBEsol, crystals that were too anharmonic for this method or had imaginary modes came out at 0.3 to 4 times the measured value."}, "notes": ["The crystal is taken as perfectly ordered, and any mixing of its elements on one kind of site, as in a solid solution, would usually lower the conductivity, and greatly if their masses differ widely.", "Wavevectors q are in the reciprocal axes of the conventional cell.", "The remaining notes are on the crystal's structure and ground state.", "The gap of a halide in r²SCAN is typically 25 to 35% too narrow, by our tests."], "caution": "Some of these results are doubtful; see the notes after them.", "values": {"conductivity_W_per_m_K": null}, "structure": {"cell": {"a": 7.214, "c": 7.187}, "sites": [["Rb", "3a", 0, 0, 0], ["N", "3b", 0, 0, 0.5], ["F", "18f", 0.0481, 0.1958, 0.6258]], "relaxed_in": "r²SCAN", "starting_structure": "a calculated one, made by putting other elements into a structure from the Materials Project or the Crystallography Open Database and relaxing it with the learned potential PET-OMat"}, "ground_state": {"method": "r²SCAN", "program": "dft", "energy_above_hull_meV_per_atom": 256, "magnetic_order": "none"}, "notes_on_the_results": {"notes": ["The conductivity isn't settled, since at 300 K the calculated widths of its phonons are on average 27.3% of their frequencies, counting none as over 100%, and we trust this perturbation theory only up to 8%. Without four-phonon scattering, whose calculated rates are unsure once they are so high, the mean width would be 12.4%. The fitted force constants give no imaginary phonon.", "The solution itself came to 0.92 W/(m K), as a mean over directions. That and the figures below may be far off, and count as no values. In our tests, crystals that were too anharmonic mostly came out at 0.4 to 0.9 times their measured conductivities, but CuI at 4 times. The force constants were fitted to the forces in 170 randomly displaced supercells, with Born charges found by perturbation theory with r²SCAN.", "By direction, the solution came to 0.79 W/(m K) in the plane of a and b, and 1.17 along c.", "The heat capacity is 2.44 MJ/(m³ K). In displacements as large as classical thermal motion's, the cubic forces are 18% of the harmonic ones. The strongest bonds set that figure, which says little of a loosely held atom. Over all the modes, most of which carry little heat, the phonons' widths are on average 27.3% of their frequencies, and would be 12.4% without four-phonon scattering. Four-phonon collisions make 38% of the scattering of those that carry the heat.", "Half of the heat is carried by phonons below 41 cm⁻¹, and nine tenths below 401, in a spectrum that reaches 784 and whose widest gap runs from 137 to 262. Half is carried by free paths of over 0.73 nm, in modes that hold 3.0% of the heat capacity. Half is carried by phonons that are faster than 2.1 km/s, and half by those that live longer than 0.33 ps. These medians follow whichever modes still carry the heat, so more scattering can raise them.", "By frequency, in steps of 100 cm⁻¹ from zero, the shares of the heat are 76, 3, 4, 7, 2, 0, 1 and 7%. By branch, counted from the lowest at each wavevector, the first 6 carry 26, 20, 21, 3, 3 and 1%, and the other 18 together 27%.", "These are the 8 modes with the largest shares of the heat on this mesh of 1,029 wavevectors, each with its number of equivalent wavevectors, its frequency, speed and lifetime, and their joint share: branch 3 at q = (0, 1/7, 1/7), ×6, 29 cm⁻¹, 3.5 km/s, 1.8 ps, 3.6%; branch 2 at q = (1/7, 0, 0), ×6, 13 cm⁻¹, 1.8 km/s, 3.5 ps, 2.4%; branch 3 at q = (1/7, 0, 1/7), ×6, 32 cm⁻¹, 3.0 km/s, 1.5 ps, 2.3%; branch 3 at q = (1/7, 0, 0), ×6, 24 cm⁻¹, 3.0 km/s, 1.3 ps, 2.3%; branch 3 at q = (0, 0, 1/7), ×2, 27 cm⁻¹, 3.9 km/s, 1.9 ps, 1.9%; branch 2 at q = (0, 1/7, 1/7), ×6, 20 cm⁻¹, 2.4 km/s, 1.2 ps, 1.2%; branch 2 at q = (1/7, 0, 1/7), ×6, 22 cm⁻¹, 2.2 km/s, 1.4 ps, 1.1%; branch 1 at q = (0, 1/7, 2/7), ×6, 21 cm⁻¹, 2.6 km/s, 0.96 ps, 0.9%. The modes nearest Γ also stand for the longer waves that the mesh misses, so their shares, and those of the lowest frequencies, depend on the mesh. The four-phonon rates are sampled at random, so the lifetime and share of a mode that is scattered mostly that way can be far off.", "It would be 21% higher without four-phonon scattering, the same with one isotope of each element, and 1% lower by relaxation times, which treat every collision as resisting the flow. Tunnelling between modes gives 76% of it, or 0.70 W/(m K), which is left out of the shares of the heat above. In grains of 100 nm, whose walls scatter every phonon, it is 0.92 W/(m K), or 100% as much. That includes 0.70 W/(m K) of tunnelling, which was calculated again with the walls' scattering added to the modes' widths. Of the heat in those grains, tunnelling aside, half is carried below 41 cm⁻¹ and nine tenths below 401, and the lowest three branches carry 66%. With tunnelling, the conductivity within such a grain is 0.79 W/(m K) along a, 0.79 along b and 1.16 along c. Tunnelling isn't calculated again for the mean values without four-phonon scattering and with one isotope of each element, but is held at 0.70 W/(m K).", "By the fitted force constants, the lowest optical mode at Γ is 74 cm⁻¹, moving the atoms mostly perpendicular to c, with 59% of its kinetic energy on Rb and 39% on F; and the lowest mode of the waves that double the cell, at q = (0, 1/2, 1), is 7 cm⁻¹, moving the atoms mostly along c, with 53% of its kinetic energy on F and 41% on Rb. Under 40 cm⁻¹ the fit can be off by tens of cm⁻¹, and can hide a weak instability. A mode can be low because its atoms are heavy, so these shares needn't show which atom is held most loosely.", "At 300 K its phonons are strongly damped. Heat then also shifts their frequencies, which is left out, and can change the value by a third or more.", "In its harmonic spectrum, by frozen waves, a mode at Γ or on the zone's boundary is too soft, beside the calculation's noise, to be sure of its frequency or that it's real."]}, "run_times": {"this_property": ["Drawing of randomly displaced supercells: 1 s on 4 vCPUs (Intel Xeon).", "r²SCAN single point, 174 runs: from 7 s (24 atoms, 2×2×2 k-mesh) to 40 s (40 atoms, 12 k-points) on 4 vCPUs (Intel Xeon), summing to 54 min.", "r²SCAN DFPT permittivity and Born charges with their ground state (8 atoms, 160 k-points, further k-points of its own for the field's response): 9 s on 16 vCPUs (Intel Xeon).", "phono3py and FourPhonon, phonon Boltzmann transport with three-phonon scattering and randomly sampled four-phonon processes, after a fit of force constants to given forces (8 atoms, 1,029 three-phonon q-points): 2.2 min on 16 vCPUs (AMD EPYC).", "Together these used 4.2 vCPU-hours."]}}